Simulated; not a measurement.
{"formula": "AgGaSe2", "space_group": "I-42d", "property": "surface energy and band edges", "of": {"face": "(1 1 0)", "termination": "Se, with AgGa at 0.13 Å beneath it as cut"}, "method": {"name": "r²SCAN+rVV10 on a slab, with HSE06 for the band edges that are marked so", "program": "dft", "known_error": "In our tests on ten faces, ionisation energies were on average 0.4 eV off in HSE06 and 0.8 in r²SCAN, and up to 1.1 and 1.7 too low (MgO), and seven faces' affinities 0.3 and 0.4 eV off on average, and up to 0.9 and 1.2; the surface energy is untested."}, "notes": ["The cut breaks 4.3 Ag–Se (2.63 Å) and 4.3 Ga–Se (2.41 Å) bonds per nm², for the two new faces together.", "The slab is bare and stoichiometric. A learned potential (PET-OMat) chose its cut and starting positions, from which r²SCAN+rVV10 relaxed it, with its middle held. A reconstruction may have been missed.", "The remaining notes are on the crystal's structure and ground state.", "r²SCAN+rVV10 puts Cu's and Ag's filled d levels too high, so such a compound's gap is typically 0.6 to 1.1 eV too narrow, and can close."], "structure": {"cell": {"a": 5.989, "c": 10.916}, "sites": [["Ag", "4a", 0, 0, 0], ["Ga", "4b", 0, 0, 0.5], ["Se", "8d", 0.2813, 0.25, 0.125]], "relaxed_in": "r²SCAN+rVV10", "starting_structure": "a calculated one from the Open Quantum Materials Database", "slab": {"atoms": 40, "thickness_A": 21.2, "surface_cell": {"a": 6.91, "b": 6.91, "gamma": 104.4}}}, "values": {"surface_energy_J_per_m2": 0.47, "ionisation_energy_eV": 5.66, "electron_affinity_eV": 4.81, "ionisation_energy_hse06_eV": 6.01, "electron_affinity_hse06_eV": 4.57, "gap_at_face_eV": 0.84, "tensile_surface_stress_averaged_over_directions_N_per_m": 0.8, "outer_atoms_move_out_from_slab_middle_A": {"Se": 0.44}}, "ground_state": {"method": "r²SCAN+rVV10", "program": "dft", "energy_above_hull_meV_per_atom": 0, "magnetic_order": "none"}, "notes_on_the_results": {"notes": ["The remaining notes are on the crystal's structure and ground state.", "The crystal's relaxation began in space group Cc with 8 atoms in the primitive cell, and ended within 0.03 Å of the higher symmetry of space group I-42d.", "An estimate puts this formula's other structure higher. It rests on a stored DFT result in the DFT code's r²SCAN+rVV10."]}, "run_times": {"this_property": ["The learned potential PET-OMat, first guess at the structure, which DFT may not use (8 atoms): 11 s on 4 vCPUs (AMD EPYC).", "The learned potential PET-OMat, screening and relaxations of candidate slabs, 3 runs (at most 128 atoms): from 69 s (1 face) to 9.5 min (13 faces) on 16 vCPUs (AMD EPYC), summing to 13 min.", "r²SCAN+rVV10 relaxation in a fixed cell, 6 runs (cell with vacuum): from 34 s (24 atoms, 16 k-points, 5 steps) to 1.9 min (72 atoms, 8 k-points, 5 steps) on 16 vCPUs (AMD EPYC), summing to 7.2 min.", "r²SCAN+rVV10 single point, 11 runs: from 10 s (24 atoms, 9 k-points, cell with vacuum) to 97 s (72 atoms, 10 k-points, cell with vacuum) on 16 vCPUs (AMD EPYC), summing to 6.8 min.", "r²SCAN+rVV10 single point, 2 runs (8 atoms): 16 s (200 k-points) and 31 s (175 k-points) on 4 vCPUs (AMD EPYC).", "r²SCAN+rVV10 single point with band energies, 3 runs (cell with vacuum): from 73 s (32 atoms, 25 k-points, bands at 29 k-points) to 4.3 min (72 atoms, 10 k-points, bands at 22 k-points) on 16 vCPUs (AMD EPYC), summing to 7.1 min.", "r²SCAN+rVV10 single point with band energies, 2 runs (8 atoms, bands at 1 k-point): 13 s (75 k-points) and 19 s (5×5×5 k-mesh) on 4 vCPUs (AMD EPYC).", "HSE06 single point with band energies (8 atoms, 75 k-points, bands at 3 k-points): 36 s on 16 vCPUs (AMD EPYC).", "HSE06 single point, 3 runs (cell with vacuum): from 81 s (24 atoms, 9 k-points) to 2.8 min (48 atoms, 3 k-points) on 16 vCPUs (AMD EPYC), summing to 5.6 min.", "Together these used 11 vCPU-hours.", "These runs were for 3 cuts of its faces together."]}}